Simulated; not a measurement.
{"formula": "VCo4Al5", "space_group": "P4/mmm", "property": "magnetic moments under pressure", "method": {"name": "r²SCAN, from cells of slightly less and more volume with the shape and atoms relaxed, at 0 K", "program": "dft", "known_error": "In our tests of r²SCAN on three strongly magnetic metals, the net moment's fall with pressure was within 12% of the measured one in two of them, but three times too small in YFe₂, and in 29 crystals whose d ln m/d ln V was 1 or more, another meta-GGA found no magnetic order in half, and typically differed by a factor of two in the rest."}, "notes": ["The remaining notes are on the crystal's structure and ground state.", "r²SCAN puts the magnetic metals Cr, Fe and Co too low in energy beside many of their compounds, so one that has been made can seem unstable, most of all where that element is among its competing phases.", "r²SCAN can give a metal moments that are too large, or that the real one lacks, and can choose the wrong order."], "structure": {"cell": {"a": 2.784, "c": 15.548}, "sites": [["V", "1a", 0, 0, 0], ["Co", "2g", 0, 0, 0.2182], ["Co", "2g", 0, 0, 0.4063], ["Al", "1d", 0.5, 0.5, 0.5], ["Al", "2h", 0.5, 0.5, 0.1251], ["Al", "2h", 0.5, 0.5, 0.3123]], "relaxed_in": "r²SCAN", "starting_structure": "a calculated one from the Alexandria database"}, "values": {"log_moment_slope_with_log_volume": 3.71, "hydrostatic_bulk_modulus_GPa": 154}, "ground_state": {"method": "r²SCAN", "program": "dft", "energy_above_hull_meV_per_atom": 11, "magnetic_order": "antiferromagnetic"}, "notes_on_the_results": {"notes": ["With 2% less and more volume (steps of 0.02 in ln V), and the shape and atoms relaxed, in the same magnetic order, the pressure changes by +3.20 and −2.96 GPa, which is a bulk modulus of 154 GPa. Each 1% of volume changes a by 0.27% and c by 0.45%.", "The integral of the spin density's size, which is 0.48 μB per atom, changes by −7.67% when squeezed and by +7.16% when stretched, so d ln m/d ln V is 3.71."]}, "run_times": {"this_property": ["r²SCAN relaxation in a fixed cell, 5 runs (20 atoms, 392 k-points, spin-polarised): from 23 s (1 step) to 30 s (3 steps) on 16 vCPUs (AMD EPYC), summing to 2.2 min."]}}